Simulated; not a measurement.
{"formula": "Sc2MnPdC", "space_group": "P4/mmm", "property": "altermagnetism and spin splitting", "method": {"name": "r²SCAN", "program": "dft", "known_error": "Its classing of a given order agreed with a second analysis for all 137 antiferromagnets in our tests, so it is as sure as the calculated order and structure."}, "notes": ["The remaining notes are on the crystal's structure and ground state.", "r²SCAN can give a metal moments that are too large, or that the real one lacks, and can choose the wrong order."], "values": {"is_altermagnet": false, "largest_spin_moment_within_a_sphere_μB": 2.87}, "structure": {"cell": {"a": 4.508, "c": 3.848}, "sites": [["Sc", "2e", 0, 0.5, 0.5], ["Mn", "1a", 0, 0, 0], ["Pd", "1c", 0.5, 0.5, 0], ["C", "1b", 0, 0, 0.5]], "relaxed_in": "r²SCAN", "starting_structure": "a calculated one from the Alexandria database"}, "ground_state": {"method": "r²SCAN", "program": "dft", "energy_above_hull_meV_per_atom": 0, "magnetic_order": "antiferromagnetic"}, "notes_on_the_results": {"notes": ["In the calculated order, spins are opposed in all of the Mn–Mn pairs at 3.85 Å and in half at 4.51 Å. The real crystal's pattern can be another.", "It isn't an altermagnet, since a translation takes one spin's atoms to the other's, which makes the two spins' bands the same at every k-point. None of the orders that were searched is one."]}}